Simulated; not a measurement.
{"formula": "Pr3SiN3Se2", "space_group": "R-3", "property": "Bader charges", "method": {"name": "r²SCAN, with Bader's analysis of the density", "program": "our DFT code", "known_error": "In our tests on ten compounds of lanthanides with 4f in the core, our DFT code's charge on the lanthanide was 0.03 to 0.08 e higher than VASP's, and no other element's differed by more."}, "notes": ["Sites are numbered by element in the order of the structure's list, and are given only where an element's atoms differ by 0.05 e or more.", "A Bader charge is not an oxidation state: in a salt it's usually smaller, and in an alloy it also counts how the atoms share the space.", "Our own script averages the atoms' charges, and gives any maximum of the density on a bond between two like atoms of a non-metal or metalloid to those atoms.", "The remaining notes are on the crystal's structure and ground state.", "Pr is calculated as trivalent, with its 4f electrons held in the core, so their moment and levels are left out. Its PAW file is pslibrary's, regenerated with an added f projector that was set by agreement with VASP.", "The gap in r²SCAN is usually too narrow, but the 4f levels that are left out, above all Pr's and Tb's, can really lie inside a wide gap, and make the real one narrower still."], "values": {"mean_charges_e": {"Pr": 1.97, "Si": 3.15, "N": -2.12, "Se": -1.35}, "charges_of_unlike_sites_e": {"Pr1": 1.96, "Pr2": 1.94, "Pr3": 2.0, "N1": -2.26, "N2": -2.05, "N3": -2.04}, "mean_basin_volumes_Å3": {"Pr": 19.9, "Si": 3.3, "N": 17.0, "Se": 35.7}}, "structure": {"cell": {"a": 19.085, "c": 10.568}, "sites": [["Pr", "18f", 0.0132, 0.1481, 0.1112], ["Pr", "18f", 0.0185, 0.2524, 0.805], ["Pr", "18f", 0.0691, 0.8463, 0.5414], ["Si", "18f", 0.006, 0.0932, 0.7054], ["N", "18f", 0.0059, 0.0915, 0.325], ["N", "18f", 0.0083, 0.1196, 0.8679], ["N", "18f", 0.0196, 0.1778, 0.6254], ["Se", "18f", 0.0401, 0.2925, 0.2889], ["Se", "18f", 0.0407, 0.5408, 0.6656]], "relaxed_in": "r²SCAN", "starting_structure": "a measured one from the Crystallography Open Database"}, "ground_state": {"method": "r²SCAN", "program": "our DFT code", "energy_above_hull_meV_per_atom": 0, "magnetic_order_without_4f_moments": "none"}, "run_times": {"this_property": ["Our DFT code, r²SCAN single point with Bader charges (54 atoms, 54 k-points): 92 s on 16 vCPUs (Intel Xeon)."]}}